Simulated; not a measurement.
{"formula": "Al2Mo3O12", "space_group": "Pbcn", "property": "point defect", "of": {"defect": "Mg on Al's site"}, "method": {"name": "r²SCAN supercell at one k-point, searched from several starting structures in PBEsol, corrected for its size, and set against HSE06's band edges", "program": "VASP 6.6.1, with our DFT code for the band edges and the permittivity, and pydefect 0.10.1 for the correction", "known_error": "Twenty-four acceptors' levels were 0.26 eV from measured ones on average, and mostly too deep, and localised holes were up to 0.8 eV too deep; formation energies were 0.5 eV off for Schottky and Frenkel pairs, nearly all in halides, and a like calculation of neutral oxygen vacancies was 0.8 eV off."}, "notes": ["Charges from +1 to −1 were calculated, in a supercell of 68 atoms whose images lie 9.0 Å apart. There, at one mean-value k-point, away from Γ, VASP relaxed eight defect structures with PBEsol, and then, with r²SCAN, the best at each charge that the defect held. A relaxation stops, often at its first step in the second functional, once it is predicted to gain under 4 meV more in the first or 8 meV in the second, and that gain is counted. One that runs out of steps may have up to 50 meV left. The size correction (after Kumagai and Oba) uses a static permittivity of 6.3 to 6.7 by axis.", "This Mg has no valence electron left to give once the defect's charge is −1, so at +1 the further holes are on the host's atoms, some of which may have formed a new bond. Only the nearest neighbours are listed, so longer bonds may be left out. In such a compound of Mo, HSE06's gap may be too wide as well as too narrow, and the levels' depths err with it. The edges' error also passes into the formation energies of charged states, and of those with a shallow or localised carrier.", "The remaining notes are on the crystal's structure and ground state.", "In a wide-gap oxide of Ti, V, Nb, Ta, Mo or W, the gap in r²SCAN is typically 0 to 15% below the measured edge of absorption, by our tests."], "caution": "Some of these results are doubtful; see the notes after them.", "structure": {"cell": {"a": 12.541, "b": 9.048, "c": 9.13}, "sites": [["Al", "8d", 0.1195, 0.2502, 0.0356], ["Mo", "4c", 0, 0.5242, 0.25], ["Mo", "8d", 0.1452, 0.1019, 0.3799], ["O", "8d", 0.0208, 0.1796, 0.4239], ["O", "8d", 0.0628, 0.3652, 0.8825], ["O", "8d", 0.0965, 0.4102, 0.1667], ["O", "8d", 0.1401, 0.0906, 0.9069], ["O", "8d", 0.1722, 0.1365, 0.1935], ["O", "8d", 0.2439, 0.1802, 0.4929]], "relaxed_in": "r²SCAN", "starting_structure": "a calculated one from the Materials Project"}, "values": {"host_band_gap_eV": 5.28, "stable_charges": [1, 0, -1], "transition_levels": [{"charges": "+1/0", "above_valence_band_eV": null, "below_conduction_band_eV": null}, {"charges": "0/-1", "above_valence_band_eV": 1.09, "below_conduction_band_eV": 4.2, "kind": "hole localised at the defect"}], "formation_energy_with_fermi_level_at_valence_band_top_eV": {"+1": 1.77, "0": 2.15, "-1": 3.23}, "formation_energy_with_fermi_level_in_mid_gap_eV": 0.59, "growth_for_these_energies": {"favours_the_defect": "most", "chemical_potentials_from_elements_at_0_K_eV": {"Mg": -5.57, "Al": -6.86}, "in_equilibrium_with": ["O₂ gas at 1000 K and 1 bar", "solid MoO₃ from the Materials Project", "solid MgMoO₄ from the Materials Project"]}, "unpaired_electrons": {"+1": 0, "0": 1, "-1": 0}, "capture_of_a_carrier": {"charge_before": 0, "captures": "electron", "zero_phonon_line_eV": 4.2, "relaxation_energy_eV": 0.79, "mean_phonon_energy_meV": 81, "huang_rhys_factor": 9.8, "classical_barrier_to_nonradiative_capture_eV": 3.64, "emission_peak_if_radiative_eV": 3.4, "emission_width_at_300_K_eV": 0.62}}, "ground_state": {"method": "r²SCAN", "program": "our DFT code", "energy_above_hull_meV_per_atom": 0, "magnetic_order": "none"}, "notes_on_the_results": {"notes": ["Aligned by the mean electrostatic potential, HSE06's valence-band top lies 0.72 eV below r²SCAN's, and its conduction-band bottom 0.35 eV above r²SCAN's, whose gap is 4.21 eV with the supercell's settings. Unless it is said below, a deep level stays put while those edges move, so its depth changes by that edge's shift.", "The level (+1/0) isn't settled, since if the localised hole comes out too deep, it comes out too near the valence band. The crossing (+1/−1) doesn't depend on that, and lies 0.73 eV above the valence-band top. At the level (0/−1) the hole is localised on a pair of O that were 2.63 Å apart. Its energy is taken from the orbital that it empties, in the distorted cell with that orbital filled, since r²SCAN would spread it out, and moves with the valence-band top from r²SCAN to HSE06.", "At a charge of −1, it has 6 O at 2.01 to 2.05 Å, where Al had 6 O at 1.87 to 1.91 Å. At a charge of +1, it has 6 O at 1.94 to 2.23 Å, where Al had 6 O at 1.87 to 1.91 Å, and lies 0.3 Å off the site, and 2 O atoms have moved 0.8 to 1.0 Å off their sites. At a charge of 0 the defect has the localised hole. It is shared by two O, which close from 2.63 to 2.39 Å and hold 40% and 20% of its orbital.", "At a charge of 0 the defect can capture an electron from the conduction-band bottom, which frees 4.20 eV. The atoms then move, by 2.7 amu^½ Å in mass-weighted distance, and give 0.79 eV to phonons, so the emission peaks at 3.40 eV. Of that relaxation, 0.31 eV is the correction for the cell's size, mostly for the ions' polarisation beyond it. The motion and its forces are only those within the cell. By the forces that set off that motion, the phonons' mean energy is 81 meV, and so the Huang–Rhys factor is 9.8. That makes the band 0.60 eV wide at half its height in the cold, and 0.62 eV at 300 K. The two states' parabolas cross 3.6 eV up, which is the classical barrier to capture without light. Any error in HSE06's gap passes into these energies. Stiff modes rule the phonons' mean energy, so the Huang–Rhys factor is a lower bound. The electron is taken from its band's edge, though by this method it first traps itself in this crystal, by 0.88 eV, which would lower the zero-phonon line by as much. In our tests in GaN, this method's emission peaks were 0.15 to 0.9 eV too low.", "By this method a hole also traps itself in the perfect crystal, by 0.45 eV, so no more than the rest of its depth binds it to the defect.", "These numbers aren't settled, and are only for information. Counted from the valence-band top, the runs put the level (+1/0) at 0.38 eV.", "O₂ is taken as no richer than at 1000 K and 1 bar, and all else is at 0 K. With the Fermi level less than 2.05 eV below the conduction-band bottom its energy is below zero, so it would form until it had pushed the Fermi level back."]}, "run_times": {"this_property": ["Our DFT code, r²SCAN single point (68 atoms, 8 k-points): 30 s on 4 vCPUs (Intel Xeon).", "Our DFT code, HSE06 single point with band energies (68 atoms, 4 k-points, bands at 2 k-points): 4.0 min on 32 vCPUs (AMD EPYC).", "Our DFT code, r²SCAN single point with band energies (68 atoms, 24 k-points, bands at 4 k-points): 24 s on 16 vCPUs (AMD EPYC).", "Our DFT code, r²SCAN DFPT Γ-point phonons, permittivity and Born charges with their ground state (68 atoms, 8 k-points, further k-points of its own for the field's response): 5.5 min on 16 vCPUs (AMD EPYC).", "pydefect, finite-size charge corrections, 18 runs: 2 to 5 s each on 4 vCPUs, summing to 54 s.", "Its runs, timed or not, include those on the perfect crystal, and any on an element, but not those behind its hull of competing phases."]}}